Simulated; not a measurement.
{"formula": "Mn3TeO6", "space_group": "R-3", "property": "band gap and magnetic moments under pressure", "method": {"name": "r²SCAN+U (U = 1.7 eV on Mn), from cells of slightly less and more volume with the shape and atoms relaxed, at 0 K", "program": "dft", "known_error": "In our tests of r²SCAN on nine mostly stiff crystals without moments, the gap's dE/d ln V was on average 1.0 eV from the measured one and its dE/dP 7 meV per GPa, though a soft crystal's error per GPa can be many times that, and those tests say nothing of a magnet's slopes."}, "notes": ["The slopes leave out spin–orbit coupling, which can change them.", "The remaining notes are on the crystal's structure and ground state.", "In our tests on oxides of divalent Mn or Ni, the gap in r²SCAN with a U was mostly too narrow, by up to 1.8 eV.", "r²SCAN+U can choose the wrong magnetic order, or give one to a crystal that really has none."], "values": {"gap_slope_with_pressure_meV_per_GPa": 11.8, "gap_slope_with_log_volume_eV": -1.53, "least_direct_gap_slope_with_log_volume_eV": -1.53, "log_moment_slope_with_log_volume": 0.08, "hydrostatic_bulk_modulus_GPa": 130}, "structure": {"cell": {"a": 8.885, "c": 10.714}, "sites": [["Mn", "18f", 0.0382, 0.264, 0.2134], ["Te", "3a", 0, 0, 0], ["Te", "3b", 0, 0, 0.5], ["O", "18f", 0.0265, 0.1831, 0.889], ["O", "18f", 0.0318, 0.1974, 0.403]], "relaxed_in": "r²SCAN+U (U = 1.7 eV on Mn)", "starting_structure": "a measured one from the Crystallography Open Database"}, "ground_state": {"method": "r²SCAN+U", "program": "dft", "energy_above_hull_meV_per_atom": 9, "band_gap_eV": 1.55, "band_gap_with_spin_orbit_eV": 1.55, "magnetic_order": "antiferromagnetic"}, "notes_on_the_results": {"notes": ["With 2% less and more volume (steps of 0.02 in ln V), and the shape and atoms relaxed, in the same magnetic order, the pressure changes by +2.73 and −2.46 GPa, which is a bulk modulus of 130 GPa. Each 1% of volume changes a by 0.30% and c by 0.40%.", "The r²SCAN+U gap changes by +30 meV when squeezed and by −31 meV when stretched, so dE/d ln V is −1.53 eV and dE/dP is 11.8 meV per GPa.", "The gap stays direct, so the least direct gap has nearly the same slope.", "The integral of the spin density's size, which is 1.46 μB per atom, changes by −0.17% when squeezed and by +0.16% when stretched, so d ln m/d ln V is 0.08."]}, "run_times": {"this_property": ["r²SCAN+U relaxation in a fixed cell, 9 runs (40 atoms, 72 k-points, spin-polarised): from 66 s to 2.6 min (both of those: 4 steps) on 16 vCPUs (AMD EPYC), summing to 14 min.", "r²SCAN+U single point with band energies, 3 runs (40 atoms, 72 k-points, spin-polarised): from 53 s to 97 s (both of those: bands at 60 k-points) on 16 vCPUs (AMD EPYC), summing to 3.8 min.", "Together these used 4.7 vCPU-hours."]}}